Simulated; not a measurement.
{"material": "amorphous SiO₂/largely crystalline HfO₂ with an oxide layer of V", "family": "dipole layers between amorphous silica and largely crystalline hafnia", "design": {"dopant": "V", "codopant": null, "share": 50}, "added_cations_1e14_per_cm2": {"V": 7.26}, "method": "Learned potentials made this structure. NEP89 quenched the two films, and PET-MAD relaxed them, and then, with every mass set to 25 u, melted the middle of the stack at 5000 K, held it at 3200 K for 4.5 ps, cooled it to 1400 K in 9 ps and then to 100 K, and relaxed it. r²SCAN at 500 eV (PAW, Γ point, dipole correction) then relaxed it for up to 12 steps, towards 0.12 eV/Å. Atoms tagged 0 stayed where the potentials put them, and those tagged 2 moved as one body. The undoped stacks' and crystalline oxides' values were calculated beforehand in the DFT code, with the same PAW files. A threshold shift is the vacuum step of a blank, which is the same stack with a layer of HfO₂, less this stack's.", "check_against_measurements": "This method missed its check: for six elements, differences between mean shifts were 0.32 V off, where 0.25 was allowed and predicting no change gives 0.44. That supports a large change's direction, and not its size. The other quantities are unchecked. No measured shift was compared for V.", "limits": "There is no silicon channel, gate metal or fixed charge, and the layer was put at the interface by hand. The potentials have no explicit long-range electrostatics. PET-MAD's energies favour large dipoles more than r²SCAN's do, so it probably exaggerates differences between layers. The slab's free faces can set its gap. The melt's height is fixed by an assumed volume for each oxide, which the added thickness mostly repeats.", "note": "This is one small glass. Its step scatters from glass to glass by 0.6 to 1.2 V, depending on the layer, so only the mean of many is a prediction. A state's shares are as the DFT code divides it among the atoms, and another division would give other shares.", "zero_of_the_shifts": "The blank only adds HfO₂ to HfO₂, which should shift nothing, yet its vacuum step lies 0.26 ± 0.05 V from that of the stack with no layer, for an unknown cause. So the zero of these shifts is unsure by about that much, and those from the blank were mostly more negative than the measured ones.", "threshold_shift_of_all_cells_V": {"mean": -0.254, "standard_error": 0.067, "cells": 125, "mean_from_the_stack_with_no_layer": 0.003}, "r2SCAN": {"vacuum_step_hafnia_less_silica_eV": -0.898, "slab_gap_eV": 1.749, "highest_filled_state_shares": {"O": 0.94, "Si": 0.0, "Hf": 0.05, "V": 0.0}, "lowest_empty_state_shares": {"O": 0.26, "Si": 0.02, "Hf": 0.01, "V": 0.72}, "threshold_shift_V": -0.52, "largest_force_left_eV_per_angstrom": 0.084, "dopants": {"V": {"effective_coordination_number": 3.84, "oxygen_bond_angstrom": 1.724, "share_of_its_oxygens_on_Si": 0.4, "share_of_its_oxygens_on_Hf": 0.4}}, "Si_O_Si_bridges": 42, "oxygens_on_one_Si": 12, "O_O_bonds": 0}, "structure_from_the_learned_potentials": {"cell_angstrom": [10.5, 10.5, 30.0], "elements": "O O O O O O Si O O O O O Si Si O O Si O O Si O O Si Si O O O Si O Si Si O O O O O Si O O O Si O O Si Si Si O Si Si Si Si Si O O Si Si O O O O O Si O O Si O O O O O O O Hf O Hf Hf O Hf Hf Hf O Hf O O O O O O O Hf Hf O Hf Hf O O O O Hf O O O Hf O O O O Hf O O O O O Hf O O O Hf Hf Hf O Hf O O O Hf Hf O O O O O O O O O O Hf Hf O O O Hf O O V O O V O O V V V O O O O O O O O O O O V O O O V V O", "tags": "1101110100001111010000111111010101100110101000101111100111111001100000012111212122221221212121112122112121121112211121111222212211221222212111221111111111111111111111111111", "positions_angstrom": [[8.846, 5.219, 10.008], [8.944, 10.456, 11.681], [5.738, 10.232, 6.289], [7.472, 3.12, 16.85], [0.465, 4.189, 13.876], [4.901, 1.877, 10.075], [6.43, 6.566, 7.517], [10.278, 5.922, 11.969], [1.25, 0.537, 7.402], [0.655, 1.933, 5.282], [3.642, 8.702, 6.727], [6.142, 5.999, 9.039], [3.763, 4.976, 12.286], [5.098, 6.825, 10.033], [10.065, 1.283, 9.092], [5.646, 8.133, 10.825], [0.728, 7.141, 7.918], [2.307, 2.083, 9.312], [9.621, 7.134, 5.372], [8.644, 1.46, 8.256], [10.139, 5.967, 7.676], [3.02, 0.403, 5.609], [0.84, 5.572, 13.102], [4.227, 0.465, 13.79], [4.915, 8.876, 17.062], [4.939, 7.677, 13.348], [0.856, 6.766, 14.218], [10.49, 8.047, 14.755], [0.461, 9.756, 5.176], [4.641, 6.638, 14.525], [0.999, 1.764, 8.439], [4.458, 5.873, 11.147], [2.16, 6.698, 7.266], [0.522, 7.05, 9.582], [6.586, 3.966, 10.743], [4.944, 6.432, 6.803], [1.363, 0.512, 5.786], [7.895, 2.719, 8.978], [0.476, 1.447, 11.997], [7.773, 0.113, 8.03], [3.597, 1.09, 9.534], [8.379, 9.39, 5.86], [5.254, 4.6, 17.189], [7.14, 9.61, 6.917], [4.124, 10.233, 6.666], [3.674, 7.267, 7.438], [2.188, 5.273, 12.261], [10.28, 2.947, 6.266], [9.781, 6.502, 10.548], [8.721, 8.918, 12.202], [9.342, 1.494, 12.1], [8.126, 3.749, 10.231], [5.038, 1.751, 16.982], [0.056, 8.493, 7.323], [9.87, 8.713, 5.87], [5.673, 8.693, 12.348], [7.206, 8.86, 12.741], [8.941, 7.853, 10.977], [4.24, 3.473, 11.955], [4.176, 5.267, 13.822], [8.626, 1.799, 13.547], [9.252, 5.818, 6.319], [8.962, 2.128, 6.804], [6.035, 6.231, 15.257], [5.536, 2.824, 11.229], [9.746, 4.379, 5.676], [3.961, 7.389, 9.033], [6.796, 8.162, 7.58], [7.65, 5.815, 6.725], [4.055, 0.388, 8.16], [0.745, 3.134, 7.582], [8.99, 2.835, 11.256], [5.26, 6.642, 23.293], [8.916, 6.708, 21.191], [3.452, 2.938, 17.438], [0.126, 8.831, 20.793], [5.259, 2.758, 24.767], [7.35, 8.031, 20.678], [3.509, 4.054, 24.397], [8.701, 3.976, 18.256], [1.76, 2.759, 24.769], [7.01, 9.305, 24.394], [0.01, 0.275, 23.008], [7.009, 2.804, 22.812], [4.931, 10.106, 12.61], [5.262, 8.01, 24.764], [5.259, 10.45, 24.819], [10.062, 3.926, 16.446], [3.507, 2.803, 22.812], [3.947, 8.315, 20.539], [3.509, 9.304, 24.394], [2.858, 1.076, 13.179], [7.007, 4.054, 24.396], [10.492, 5.478, 20.594], [5.449, 6.821, 21.078], [2.277, 3.773, 16.023], [3.509, 0.276, 23.005], [5.825, 9.36, 20.641], [8.757, 6.64, 23.295], [0.013, 8.055, 22.808], [1.903, 1.56, 21.092], [8.558, 1.636, 21.25], [0.01, 9.302, 24.396], [1.283, 3.947, 20.64], [3.51, 5.527, 23.007], [6.805, 2.232, 19.088], [5.434, 1.628, 21.237], [1.759, 6.64, 23.292], [9.903, 5.682, 18.593], [3.925, 7.076, 19.052], [5.033, 4.152, 20.872], [8.76, 8.009, 24.765], [8.759, 10.451, 24.824], [6.99, 3.23, 20.777], [2.193, 9.53, 17.384], [3.366, 4.298, 18.915], [0.01, 2.802, 22.815], [10.323, 2.162, 20.535], [2.195, 0.311, 19.254], [3.197, 3.194, 20.74], [1.362, 6.816, 21.127], [5.26, 1.391, 23.294], [3.51, 8.054, 22.81], [1.759, 5.2, 24.82], [5.259, 5.2, 24.821], [5.06, 5.451, 19.311], [1.759, 1.39, 23.296], [8.761, 2.76, 24.769], [7.016, 4.858, 19.343], [9.971, 2.551, 18.658], [8.756, 5.2, 24.823], [7.008, 5.526, 23.007], [0.672, 1.644, 15.223], [7.013, 8.055, 22.809], [1.759, 8.009, 24.763], [7.012, 0.278, 23.006], [1.76, 10.45, 24.822], [5.573, 0.567, 19.578], [0.008, 4.054, 24.398], [2.117, 9.262, 20.689], [6.892, 0.072, 17.972], [8.704, 9.35, 20.93], [8.761, 1.392, 23.297], [0.007, 5.527, 23.009], [9.525, 8.514, 13.554], [6.725, 1.456, 17.029], [7.881, 5.538, 16.851], [3.519, 7.266, 15.521], [0.936, 0.209, 16.321], [0.924, 9.328, 15.154], [6.82, 3.726, 14.478], [6.89, 2.123, 13.97], [1.839, 0.332, 11.97], [6.605, 4.796, 16.117], [9.703, 7.606, 16.161], [6.473, 1.941, 12.229], [10.08, 0.066, 17.079], [3.747, 10.058, 15.047], [1.986, 1.476, 17.471], [3.715, 1.852, 19.283], [9.019, 3.982, 20.528], [1.39, 9.379, 12.391], [7.884, 7.672, 18.609], [0.225, 0.192, 19.86], [10.429, 8.125, 18.843], [9.359, 7.284, 17.89], [2.934, 0.036, 10.574], [5.12, 1.709, 14.26], [3.979, 9.898, 19.233], [0.709, 3.38, 15.418], [3.534, 8.877, 16.328], [7.15, 0.981, 15.43]]}, "structure_after_r2SCAN": {"cell_angstrom": [10.5, 10.5, 30.0], "elements": "O O O O O O Si O O O O O Si Si O O Si O O Si O O Si Si O O O Si O Si Si O O O O O Si O O O Si O O Si Si Si O Si Si Si Si Si O O Si Si O O O O O Si O O Si O O O O O O O Hf O Hf Hf O Hf Hf Hf O Hf O O O O O O O Hf Hf O Hf Hf O O O O Hf O O O Hf O O O O Hf O O O O O Hf O O O Hf Hf Hf O Hf O O O Hf Hf O O O O O O O O O O Hf Hf O O O Hf O O V O O V O O V V V O O O O O O O O O O O V O O O V V O", "tags": "1101110100001111010000111111010101100110101000101111100111111001100000012111212122221221212121112122112121121112211121111222212211221222212111221111111111111111111111111111", "positions_angstrom": [[8.974, 5.097, 10.054], [9.259, 10.274, 11.641], [5.738, 10.232, 6.289], [8.028, 2.749, 16.835], [0.831, 3.974, 13.961], [5.01, 1.859, 10.017], [6.43, 6.566, 7.517], [10.482, 5.662, 11.982], [1.25, 0.537, 7.402], [0.655, 1.933, 5.282], [3.642, 8.702, 6.727], [6.142, 5.999, 9.039], [3.959, 4.821, 12.28], [5.101, 6.786, 10.035], [10.07, 1.271, 9.077], [5.733, 8.017, 10.874], [0.728, 7.141, 7.918], [2.326, 2.054, 9.309], [9.621, 7.134, 5.372], [8.644, 1.46, 8.256], [10.139, 5.967, 7.676], [3.02, 0.403, 5.609], [1.06, 5.361, 13.129], [4.412, 0.218, 13.884], [5.405, 8.59, 17.015], [5.402, 7.439, 13.467], [1.084, 6.596, 14.184], [10.772, 7.871, 14.786], [0.461, 9.756, 5.176], [5.047, 6.342, 14.573], [0.999, 1.764, 8.439], [4.551, 5.745, 11.108], [2.16, 6.698, 7.266], [0.595, 6.971, 9.585], [6.737, 3.862, 10.886], [4.944, 6.432, 6.803], [1.363, 0.512, 5.786], [7.908, 2.692, 9.012], [0.702, 1.364, 12.022], [7.773, 0.113, 8.03], [3.658, 1.111, 9.533], [8.379, 9.39, 5.86], [5.795, 4.197, 17.288], [7.14, 9.61, 6.917], [4.124, 10.233, 6.666], [3.674, 7.267, 7.438], [2.398, 5.128, 12.278], [10.28, 2.947, 6.266], [9.943, 6.338, 10.613], [8.96, 8.792, 12.275], [9.564, 1.33, 12.053], [8.244, 3.645, 10.298], [5.59, 1.404, 17.08], [0.056, 8.493, 7.323], [9.87, 8.713, 5.87], [5.896, 8.528, 12.401], [7.418, 8.87, 12.719], [9.118, 7.654, 11.121], [4.377, 3.298, 11.974], [4.482, 5.072, 13.781], [8.837, 1.57, 13.489], [9.252, 5.818, 6.319], [8.962, 2.128, 6.804], [6.405, 5.844, 15.313], [5.685, 2.672, 11.259], [9.746, 4.379, 5.676], [3.961, 7.389, 9.033], [6.796, 8.162, 7.58], [7.65, 5.815, 6.725], [4.055, 0.388, 8.16], [0.745, 3.134, 7.582], [9.148, 2.67, 11.233], [5.904, 6.183, 23.34], [9.553, 6.277, 21.239], [3.985, 2.58, 17.511], [0.753, 8.398, 20.853], [5.903, 2.299, 24.813], [7.977, 7.6, 20.746], [4.154, 3.595, 24.443], [9.242, 3.567, 18.294], [2.404, 2.299, 24.815], [7.655, 8.846, 24.44], [0.654, -0.184, 23.054], [7.654, 2.345, 22.858], [5.016, 9.851, 12.668], [5.906, 7.551, 24.811], [5.904, 9.991, 24.865], [10.61, 3.662, 16.544], [4.152, 2.344, 22.858], [4.586, 7.909, 20.574], [4.154, 8.845, 24.44], [3.041, 0.875, 13.323], [7.652, 3.595, 24.443], [11.103, 5.045, 20.611], [6.068, 6.392, 21.141], [2.802, 3.414, 16.073], [4.154, -0.183, 23.051], [6.476, 8.936, 20.604], [9.402, 6.181, 23.341], [0.657, 7.596, 22.854], [2.534, 1.125, 21.15], [9.192, 1.2, 21.296], [0.654, 8.843, 24.442], [1.884, 3.507, 20.694], [4.155, 5.068, 23.054], [7.466, 1.846, 19.113], [6.091, 1.166, 21.262], [2.403, 6.181, 23.338], [10.438, 5.297, 18.631], [4.568, 6.677, 19.097], [5.653, 3.702, 20.94], [9.404, 7.55, 24.812], [9.403, 9.992, 24.87], [7.615, 2.793, 20.837], [2.657, 9.146, 17.457], [3.932, 3.906, 19.009], [0.655, 2.343, 22.861], [10.933, 1.744, 20.566], [2.81, -0.1, 19.322], [3.806, 2.764, 20.805], [1.976, 6.372, 21.15], [5.905, 0.932, 23.34], [4.155, 7.594, 22.856], [2.404, 4.741, 24.866], [5.903, 4.741, 24.867], [5.662, 5.032, 19.406], [2.404, 0.931, 23.342], [9.405, 2.3, 24.816], [7.615, 4.469, 19.407], [10.55, 2.177, 18.698], [9.4, 4.741, 24.869], [7.652, 5.067, 23.053], [1.093, 1.387, 15.354], [7.657, 7.596, 22.855], [2.403, 7.549, 24.81], [7.656, -0.181, 23.053], [2.405, 9.99, 24.868], [6.189, 0.164, 19.566], [0.653, 3.595, 24.445], [2.748, 8.834, 20.744], [7.489, -0.292, 17.93], [9.335, 8.905, 21.013], [9.406, 0.932, 23.344], [0.652, 5.067, 23.055], [9.733, 8.398, 13.658], [7.272, 1.095, 17.003], [8.367, 5.19, 16.872], [3.923, 6.937, 15.587], [1.414, -0.085, 16.416], [1.272, 9.098, 15.186], [7.122, 3.388, 14.54], [7.115, 1.818, 13.958], [2.038, 0.223, 12.047], [7.081, 4.451, 16.166], [10.093, 7.362, 16.217], [6.589, 1.709, 12.208], [10.592, -0.236, 17.224], [3.997, 9.782, 15.133], [2.548, 1.097, 17.546], [4.315, 1.452, 19.332], [9.619, 3.563, 20.585], [1.569, 9.25, 12.366], [8.452, 7.287, 18.671], [0.848, -0.235, 19.917], [11.015, 7.734, 18.874], [9.911, 6.911, 17.941], [3.089, 0.055, 10.622], [5.366, 1.417, 14.355], [4.587, 9.488, 19.261], [1.209, 3.116, 15.469], [3.973, 8.542, 16.38], [7.49, 0.647, 15.356]]}, "run_times": ["melt and quench of 2 cells with the learned potential PET-MAD, 64 runs (172 atoms): 2,081 to 5,936 s each on 4 vCPUs (AMD EPYC, Intel Xeon).", "r²SCAN relaxation, 128 runs (172 atoms): 104 to 733 s each on 16 vCPUs (AMD EPYC, Intel Xeon).", "HSE06 single point, 4 runs (172 atoms): 557 to 805 s each on 16 vCPUs (AMD EPYC)."]}